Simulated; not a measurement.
{"formula": "FeSn", "space_group": "P6/mmm", "property": "surface energy and work function", "of": {"face": "(1 0 -1 0)", "terminations": ["Sn, with 2 Fe at 0.77 Å beneath it as cut", "FeSn, with Sn at 1.53 Å beneath it as cut"]}, "method": {"name": "r²SCAN on a slab", "program": "dft", "known_error": "In our r²SCAN tests on four faces of Fe and Ni, work functions were 0.25 to 1.0 eV too low, and Fe's mean surface energy matched measurement; other magnets' are untested."}, "notes": ["The slab was started in the crystal's magnetic order, and no other was tried at the face.", "The surface stress is rough: in our test on one face of a metal, it went from 0.8 to 1.9 N/m with the mesh and the thickness.", "The moments are sizes, for each element's outermost atoms, however deep those lie. Each is within a sphere whose radius is about 0.4 of its atom's shortest bond, so a change in that bond at the face changes the value by that alone.", "The cut breaks 16.7 Fe–Sn (2.65 to 2.73 Å), 8.3 Fe–Fe (2.65 Å) and 4.2 Sn–Sn (3.07 Å) bonds per nm², for the two new faces together.", "The slab's two sides differ, so its energy and stress are their means, and any pair of numbers is in the order of the terminations.", "The slab is bare and stoichiometric. A learned potential (PET-OMat) chose its cut and starting positions, from which r²SCAN relaxed it, with its middle held. A reconstruction may have been missed, and no other thickness was tried.", "The values leave out spin–orbit coupling.", "The remaining notes are on the crystal's structure and ground state.", "r²SCAN puts the magnetic metals Cr, Fe and Co too low in energy beside many of their compounds, so one that has been made can seem unstable, most of all where that element is among its competing phases. r²SCAN puts grey tin, the reference for Sn, about 0.1 eV per atom too far below white tin, the metal (against the real difference in Mehl et al., arXiv:2010.07168). So a metal's formation energy can be about 0.1 eV too high for each Sn atom, as our fit to measured intermetallics also finds, with a wide scatter. That changes its energy above the hull only where elemental Sn is a competing phase.", "r²SCAN can give a metal moments that are too large, or that the real one lacks, and can choose the wrong order."], "values": {"mean_surface_energy_J_per_m2": 1.09, "work_function_eV": [4.22, 4.38], "mean_tensile_surface_stress_averaged_over_directions_N_per_m": 0.8, "outer_atoms_move_out_from_slab_middle_A": [{"Sn": 0.01}, {"Fe": -0.22, "Sn": 0.09}], "moment_within_spheres_of_topmost_atoms_μB": [{"Fe": 2.79}, {"Fe": 2.7}], "their_moment_within_spheres_in_the_crystal_μB": [{"Fe": 2.6}, {"Fe": 2.6}]}, "measured": ["Measured on FeSn (hexagonal kagome (alternating Fe3Sn and Sn2 layers), P6/mmm): work function 4.1 eV (film, (0001) face, secondary electron cut-off photoemission)."], "structure": {"cell": {"a": 5.31, "c": 4.515}, "sites": [["Fe", "3f", 0.5, 0, 0], ["Sn", "1a", 0, 0, 0], ["Sn", "2d", "1/3", "2/3", 0.5]], "relaxed_in": "r²SCAN", "starting_structure": "a measured one from the Crystallography Open Database", "slab": {"atoms": 18, "thickness_A": 13.8, "surface_cell": {"a": 4.51, "b": 5.31, "gamma": 90.0}}}, "ground_state": {"method": "r²SCAN", "program": "dft", "energy_above_hull_meV_per_atom": 69, "magnetic_order": "ferromagnetic"}, "notes_on_the_results": {"notes": ["Another cut of this face gives 1.02 J/m²."]}, "run_times": {"this_property": ["The learned potential PET-OMat, first guess at the structure, which DFT may not use (6 atoms): 8 s on 4 vCPUs (Intel Xeon).", "The learned potential PET-OMat, screening and relaxations of candidate slabs, 3 runs (at most 96 atoms): from 31 s (1 face) to 2.2 min (12 faces) on 16 vCPUs, summing to 3.4 min.", "r²SCAN relaxation in a fixed cell, 6 runs (spin-polarised, cell with vacuum): from 94 s (18 atoms, 49 k-points, 3 steps) to 29 min (48 atoms, 21 k-points, 10 steps) on 16 vCPUs, summing to 67 min.", "r²SCAN single point, 10 runs (spin-polarised): from 69 s (6 atoms, 2,541 k-points) to 17 min (48 atoms, 55 k-points, cell with vacuum) on 16 vCPUs, summing to 54 min.", "r²SCAN single point, 2 runs (6 atoms, spin-polarised): 72 s (1,815 k-points) and 4.4 min (1,980 k-points) on 4 vCPUs (AMD EPYC).", "Together these used 33 vCPU-hours.", "These runs were for 6 cuts of its faces together."]}}